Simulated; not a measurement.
{"material": "amorphous SiO₂/largely crystalline HfO₂ with an oxide layer of 75% Mo and 25% In", "family": "dipole layers between amorphous silica and largely crystalline hafnia", "design": {"dopant": "Mo", "codopant": "In", "share": 25}, "added_cations_1e14_per_cm2": {"In": 1.81, "Mo": 5.44}, "method": "Learned potentials made this structure. NEP89 quenched the two films, and PET-MAD relaxed them, and then, with every mass set to 25 u, melted the middle of the stack at 5000 K, held it at 3200 K for 4.5 ps, cooled it to 1400 K in 9 ps and then to 100 K, and relaxed it. r²SCAN in our DFT code at 500 eV (PAW, Γ point, dipole correction) then relaxed it for up to 12 steps, towards 0.12 eV/Å. Atoms tagged 0 stayed where the potentials put them, and those tagged 2 moved as one body. The undoped stacks' and crystalline oxides' values were calculated beforehand in our DFT code, with the same PAW files. A threshold shift is the vacuum step of a blank, which is the same stack with a layer of HfO₂, less this stack's.", "check_against_measurements": {"summary": "This method missed its check against measured shifts twice. At first, against the stack with no layer, only three of La, Al, Y, Mg and Sc had the right sign, where four were asked. The blank was brought in after that, and Ti, Ta, Sr and three lanthanides were tried, the last with Y standing in for them in the melt. Differences between layers were then 0.32 V off (root mean square), where 0.25 was allowed and predicting no change gives 0.44. Against the blank, ten of the 11 shifts were too negative, and two of the three measured as positive weren't reproduced. The most negative shift was about twice the largest reported for it, and for the four new elements with negative measured shifts, differences were no better than predicting none. So the check supports a large change's direction, and not its size. Most measured doses are unknown, and two values are inferred from abstracts. The other elements, and the gap, thickness and energy, are unchecked.", "properties": {"threshold shift": {"bar": "missed, with differences between layers 0.32 V off, where 0.25 was allowed and predicting no change gives 0.44, and two of three measured positive shifts not reproduced", "least_change_taken_as_resolved": "0.75 V"}}}, "limits": "There is no silicon channel, gate metal or fixed charge, and the layer was put at the interface by hand. The potentials have no explicit long-range electrostatics. PET-MAD's energies favour large dipoles more than r²SCAN's do, so it probably exaggerates differences between layers. The slab's free faces can set its gap. The melt's height is fixed by an assumed volume for each oxide, which the added thickness mostly repeats.", "zero_of_the_shifts": "The blank only adds HfO₂ to HfO₂, which should shift nothing, yet its vacuum step lies 0.26 ± 0.05 V from that of the stack with no layer, for an unknown cause. So the zero of these shifts is unsure by about that much, and those from the blank were mostly more negative than the measured ones.", "cells": 125, "threshold_shift_V": {"mean": -0.289, "standard_error": 0.073}, "added_thickness_angstrom": {"mean": 4.026, "standard_error": 0.028}, "slab_gap_r2SCAN_plus_HSE06_opening_eV": {"mean": 3.125, "standard_error": 0.044}, "energy_per_cation_from_crystalline_oxide_eV": {"mean": -0.052, "standard_error": 0.035}, "single_cells_shifts_V": [-1.02, -2.78, -0.26, -1.74, -0.79, 0.75, -0.98, -1.12, -0.93, -0.45, -0.24, 0.24, -0.38, 0.21, -0.1, -1.84, -0.12, 0.46, -0.02, -0.36, 0.05, 0.38, -0.92, 0.23, 0.3, -1.74, -1.79, -1.22, -1.03, 1.09, -1.61, -0.24, 1.08, 0.12, -1.18, -0.67, -0.35, 0.85, -0.92, -0.18, 0.64, -0.63, -0.75, -0.33, 2.04, 0.86, -0.56, 0.19, 0.89, -0.25, -1.45, -0.29, 0.35, -0.32, -0.24, 0.51, -0.26, -2.02, 1.29, 0.71, 1.08, -1.59, -0.85, -0.42, 1.16, -0.54, 0.14, 0.46, -0.42, 0.68, 0.68, 0.24, 0.16, -0.82, 0.8, -0.04, -0.79, 0.16, -0.36, 0.5, -0.22, -0.97, -1.06, 0.76, -0.24, -0.23, 0.16, -0.68, -0.83, -0.21, 0.13, 1.2, -0.26, 0.15, 0.46, -0.21, -1.8, -0.41, -0.58, 0.23, -0.56, -0.61, -1.25, -0.93, -0.08, -0.65, -1.48, -0.12, -0.61, 0.08, -1.47, -0.07, -0.32, -1.25, -0.25, -0.3, -0.16, -0.3, 0.63, -0.3, 0.19, -1.53, 0.2, 0.21, -2.03], "report": "Means over 125 cells, each ± its standard error. Learned potentials melted, quenched and relaxed them, and r²SCAN relaxed their middles further.\nLeft out: 3 because the gap was under 0.2 eV.\nThreshold shift from the blank: −0.29 ± 0.07 V. Single cells scatter by 0.81 V, with quartiles of −0.79, −0.25 and +0.21 V.\nThat is a dipole of −0.11 ± 0.03 D for each added cation, counted positive where the hafnia's side is positive.\nFrom the stack with no layer, the shift would be −0.03 ± 0.08 V. The check against measurements didn't settle which zero is better.\nFormal ionic charges on the same atoms, with no electronic screening, would give +0.40 ± 0.48 V from the blank.\nIn 3 of the cells, HSE06 at fixed atoms moves the shift by −0.08 ± 0.05 V. That isn't included.\nNo measured shift was compared for In.\nNo measured shift was compared for Mo.\nIn: effective coordination number 4.7, with In–O bonds of 2.11 Å. Of its oxygens, 24% also bind Si and 41% Hf. Its depths have a standard deviation of 2.5 Å.\nMo: effective coordination number 4.1, with Mo–O bonds of 1.79 Å. Of its oxygens, 13% also bind Si and 48% Hf. Its depths have a standard deviation of 1.8 Å.\nAgainst the stack with no layer, Si–O–Si bridges change by +1.1 ± 0.2 a cell, and oxygens on just one Si by −2.2 ± 0.3. Against the blank, whose HfO₂ itself opens about two bridges, they change by +3.1 ± 0.2 and −6.2 ± 0.3.\nCells with an O–O bond: 1.\nThickness added to the stack with no layer: +4.03 ± 0.03 Å. The melt was held 3.76 Å taller, by an assumed 51.9 Å³ for each added cation with its oxygen, so this thickness mostly repeats an input.\nGap of the whole slab: 3.13 ± 0.04 eV, against 5.09 in the blank. It is r²SCAN's mean of 2.10 eV, plus the 1.02 eV that HSE06 adds in 3 of the cells.\nIn r²SCAN the highest filled state lies 94% on O, with 48% in the two unmelted outer layers. In r²SCAN the lowest empty state lies 58% on Mo, 38% on O, with 0% in the two unmelted outer layers. A state's shares are as our DFT code divides it among the atoms, and another division would give other shares.\nEnergy to take in a cation from In₂O₃ (space group 206, relaxed in r²SCAN in VASP) and MoO₃ (space group 52, relaxed in r²SCAN in VASP): −0.05 ± 0.04 eV. It includes what the fast quench leaves in the glass.\nr²SCAN's root mean square force on the melted atoms was 0.21 eV/Å before it relaxed them. The largest force left in a cell has a median of 0.12 eV/Å, and is at most 3.24.", "run_times": ["melt and quench of 2 cells with the learned potential PET-MAD, 64 runs (173 atoms): 3,303 to 6,552 s each on 4 vCPUs (AMD EPYC).", "r²SCAN relaxation in our DFT code, 128 runs (173 atoms): 122 to 1,024 s each on 16 vCPUs (AMD EPYC, Intel Xeon).", "HSE06 single point in our DFT code, 3 runs (173 atoms): 577 to 1,211 s each on 16 vCPUs (AMD EPYC, Intel Xeon)."]}